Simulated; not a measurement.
{"formula": "Ba2SiO4", "space_group": "Pnma", "property": "the band gap in the modified Becke–Johnson potential, a semilocal stand-in for a hybrid", "method": {"name": "the mBJ potential, starting from the crystal as relaxed in r²SCAN", "program": "VASP 6.6.1", "run_in": "mBJ", "in_general": "Tran and Blaha's potential (2009) is made for gaps. It is self-consistent on the ground state's structure and magnetic order, without spin–orbit coupling. In our tests against measured gaps, it erred by 0.2 eV without bias for 29 common s–p semiconductors, where r²SCAN was 0.55 too low. mBJ averaged 0.7 too low for wide-gap insulators, 0.4 for empty d shells and 1.3 for copper(I). Open d shells can be far off. VASP gives the potential and its levels, and our own scripts find the band edges.", "caveats": ["The authors of mBJ fitted its two parameters to the measured band gaps of 23 solids, and this crystal may have been among them."]}, "values": {"band_gap_in_mBJ_in_eV": 6.07, "excess_of_the_least_direct_gap_over_the_band_gap_in_mBJ_in_eV": 0}, "structure": {"cell": {"a": 7.521, "b": 5.802, "c": 10.257}, "sites": [["Ba", "4c", 0.0086, 0.25, 0.1943], ["Ba", "4c", 0.3389, 0.25, 0.9155], ["Si", "4c", 0.272, 0.25, 0.5794], ["O", "4c", 0.194, 0.25, 0.4291], ["O", "4c", 0.4886, 0.25, 0.584], ["O", "8d", 0.1929, 0.0189, 0.6499]], "relaxed_in": "r²SCAN", "starting_structure": "a calculated one from the Materials Project"}, "notes_on_the_results": {"notes": ["Band gap in mBJ, by VASP, on the structure that r²SCAN gave: 6.07 eV, direct, at Γ.", "The potential's strength c, which follows from the cell's mean of |∇ρ|/ρ, is 1.38. Becke and Johnson's own potential has c = 1.", "Band gap in r²SCAN itself, by our DFT code in the ground state: 5.40 eV, direct, at Γ."]}, "run_times": {"this_calculation": ["VASP, mBJ ground state and band-edge search (28 atoms, 24 k-points): 9.4 min on 16 vCPUs (Intel Xeon)."]}}